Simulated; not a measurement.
{"formula": "TlAsF6", "space_group": "R-3", "property": "Bader charges", "method": {"name": "r²SCAN, with Bader's analysis of the density", "program": "our DFT code", "known_error": "In our tests on over 100 crystals, our DFT code's and VASP's mean charges of an element differed by 0.01 e in the median, and by about 0.3 e at most, in perchlorates, where our DFT code's match a calculation with all the electrons."}, "notes": ["A Bader charge is not an oxidation state: in a salt it's usually smaller, and in an alloy it also counts how the atoms share the space.", "Our own script averages the atoms' charges, and gives any maximum of the density on a bond between two like atoms of a non-metal or metalloid to those atoms.", "The values leave out spin–orbit coupling.", "The remaining notes are on the crystal's structure and ground state.", "Without spin–orbit coupling, the gap in r²SCAN of a halide of Tl or Pb is typically about 10% too narrow.", "With spin–orbit coupling a gap in r²SCAN is usually too narrow, so it needn't be nearer the real one than the gap without."], "structure": {"cell": {"a": 7.471, "c": 7.524}, "sites": [["Tl", "3a", 0, 0, 0], ["As", "3b", 0, 0, 0.5], ["F", "18f", 0.0585, 0.2118, 0.635]], "relaxed_in": "r²SCAN", "starting_structure": "a calculated one from the Materials Project"}, "values": {"mean_charges_e": {"Tl": 0.96, "As": 3.26, "F": -0.7}, "mean_basin_volumes_Å3": {"Tl": 28.9, "As": 5.0, "F": 14.5}}, "ground_state": {"method": "r²SCAN", "program": "our DFT code", "energy_above_hull_meV_per_atom": 0, "magnetic_order": "none"}, "run_times": {"this_property": ["Our DFT code, r²SCAN single point with Bader charges (8 atoms, 320 k-points): 10 s on 4 vCPUs (AMD EPYC)."]}}